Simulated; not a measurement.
{"formula": "TlNCl", "space_group": "Immm", "property": "orbital make-up of the electronic states", "method": {"name": "r²SCAN+rVV10, with Löwdin's projections of the states", "program": "our DFT code", "known_error": "In our tests on 61 crystals, our DFT code and VASP agreed within 0.05 eV on a centre and 1 point on a share nine times in ten, but another choice of orbitals often changes a share by 10 to 60% of itself, and typically moves a centre by 0.1 eV, or by 0.3 for an early metal's d and 0.7 for a metal's p."}, "notes": ["Our DFT code projects the states on free atoms' orbitals, made orthogonal by Löwdin's method, and our own script averages over energy, so counts and shares are approximate.", "A shell's centre is the mean energy of the middle 80% of its filled states, over all its element's atoms, and its marks are the means around their 10% and 90% points. Its count includes its share of the bonds, so a formally empty shell has one too.", "What a shell has below the lowest energy that is counted, as in the 2s bands of N, O and F, is left out, so its count can be short.", "Energies are from the valence-band top, and states are counted down to −12 eV, or −17 for Tl 6s. A shell may have gaps between its marks, so its centre is a mean and needn't be a level. Weight in a distant band can pull a mark far out, and the centre too.", "The shares of the highest filled and the lowest empty state are means over any states that are degenerate with them. Those within 0.3 eV can differ, since a flatter band nearby can outweigh that state.", "The rest of the states lies in shells that aren't named, such as most elements' outer s, or in no orbital, as between the atoms.", "These states are calculated without spin–orbit coupling, which would split Tl 6p.", "The remaining notes are on the crystal's structure and ground state.", "Without spin–orbit coupling, the gap in r²SCAN+rVV10 of a halide of Tl or Pb is typically about 10% too narrow."], "structure": {"cell": {"a": 4.192, "b": 4.444, "c": 18.12}, "sites": [["Tl", "4i", 0, 0, 0.3494], ["N", "4g", 0, 0.1231, 0], ["Cl", "4i", 0, 0, 0.1889]], "relaxed_in": "r²SCAN+rVV10", "starting_structure": "a calculated one from the Open Quantum Materials Database"}, "values": {"filled_shells": {"Tl 6s": {"electrons_per_atom": 1.9, "centre_eV": -3.06, "lower_mark_eV": -4.6, "upper_mark_eV": -0.2}, "Tl 6p": {"electrons_per_atom": 0.6, "centre_eV": -1.97, "lower_mark_eV": -4.7, "upper_mark_eV": -0.4}, "N 2p": {"electrons_per_atom": 3.0, "centre_eV": -6.16, "lower_mark_eV": -7.9, "upper_mark_eV": -4.9}, "Cl 3p": {"electrons_per_atom": 5.4, "centre_eV": -1.6, "lower_mark_eV": -3.7, "upper_mark_eV": -0.4}}, "shares_within_0.3_eV_of_the_valence_band_top_percent": {"Cl 3p": 61, "Tl 6s": 30, "Tl 6p": 8, "the rest": 1}, "shares_within_0.3_eV_of_the_conduction_band_bottom_percent": {"N 2p": 72, "Tl 6p": 20, "Cl 3p": 3, "Tl 6s": 1, "the rest": 4}, "shares_of_the_highest_filled_state_percent": {"Cl 3p": 61, "Tl 6s": 31, "Tl 6p": 6, "N 2p": 1, "the rest": 1}, "shares_of_the_lowest_empty_state_percent": {"N 2p": 71, "Tl 6p": 21, "Cl 3p": 2, "Tl 6s": 2, "the rest": 4}}, "ground_state": {"method": "r²SCAN+rVV10", "program": "our DFT code", "energy_above_hull_meV_per_atom": 48, "magnetic_order": "none"}, "notes_on_the_results": {"notes": ["The remaining notes are on the crystal's structure and ground state.", "The crystal's relaxation began in space group C2/m with 6 atoms in the primitive cell, and ended within 0.03 Å of the higher symmetry of space group Immm."]}, "run_times": {"this_property": ["Our DFT code, r²SCAN+rVV10 single point with density of states (6 atoms, 6×6×6 k-mesh, 2,548-point k-mesh for the density of states): 21 s on 16 vCPUs (Intel Xeon)."]}}